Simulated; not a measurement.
{"formula": "Pr2Ge2O7", "space_group": "P1", "property": "band gap", "method": {"name": "HSE06, without phonons or spin–orbit coupling", "program": "our DFT code", "known_error": "In our tests on crystals other than halides to which it gave 4 to 6 eV, HSE06 missed 14 measured band gaps by 0.4 eV on average, nearly always too narrow, and 28 edges of absorption by as much, either way."}, "notes": ["Real 4f levels can lie within the gap, and absorb light below it.", "Coordinates of k are in the reciprocal axes of the conventional cell.", "The remaining notes are on the crystal's structure and ground state.", "Pr is calculated as trivalent, with its 4f electrons held in the core, so their moment and levels are left out. Its PAW file is pslibrary's, regenerated with an added f projector that was set by agreement with VASP.", "Pr's filled 4f level can really lie above the anions' bands, and narrow the gap greatly. Pr₂O₃'s measured optical gap is 3.9 eV (quoted by Boust et al., arXiv:2110.00400), while in our test HSE06 gave 5.3 with Pr's 4f shell frozen."], "caution": "The crystal's structure or ground state is in some doubt; see the notes after the results.", "structure": {"cell": {"a": 6.873, "b": 7.033, "c": 7.061, "alpha": 64.32, "beta": 87.54, "gamma": 88.57}, "sites": [["Pr", "1a", 0, 0, 0], ["Pr", "1a", 0.0545, 0.5121, 0.4806], ["Pr", "1a", 0.2952, 0.9842, 0.4868], ["Pr", "1a", 0.5652, 0.4233, 0.8423], ["Ge", "1a", 0.1012, 0.4761, 0.9654], ["Ge", "1a", 0.4607, 0.8634, 0.0332], ["Ge", "1a", 0.5637, 0.4216, 0.3457], ["Ge", "1a", 0.7979, 0.9929, 0.5012], ["O", "1a", 0.0118, 0.6105, 0.107], ["O", "1a", 0.2412, 0.6087, 0.7271], ["O", "1a", 0.2447, 0.2481, 0.0947], ["O", "1a", 0.291, 0.9587, 0.84], ["O", "1a", 0.324, 0.7966, 0.2687], ["O", "1a", 0.3434, 0.3298, 0.4769], ["O", "1a", 0.5509, 0.6031, 0.0771], ["O", "1a", 0.6164, 0.8215, 0.6488], ["O", "1a", 0.6485, 0.0417, 0.976], ["O", "1a", 0.6587, 0.2029, 0.3032], ["O", "1a", 0.7038, 0.4923, 0.4986], ["O", "1a", 0.9158, 0.3825, 0.8596], ["O", "1a", 0.9612, 0.8838, 0.3755], ["O", "1a", 0.9653, 0.1045, 0.6057]], "relaxed_in": "r²SCAN", "starting_structure": "a calculated one from the Open Quantum Materials Database"}, "values": {"band_gap_eV": 5.54, "gap_type": "indirect", "valence_top_at": "zone-boundary point k = (0, 0.5, 0.5)", "conduction_bottom_at": "Γ", "least_direct_gap_eV": 5.57, "least_direct_gap_at": "Γ"}, "ground_state": {"method": "r²SCAN", "program": "our DFT code", "energy_above_hull_meV_per_atom": 0, "band_gap_eV": 4.44, "magnetic_order_without_4f_moments": "none"}, "notes_on_the_results": {"notes": ["The remaining notes are on the crystal's structure and ground state.", "Learned potentials relaxed some other structures of this formula and put them higher, and DFT didn't calculate them, so one may still be lower."]}, "run_times": {"this_property": ["Our DFT code, HSE06 single point with band energies (22 atoms, 3×3×3 k-mesh, bands at 8 k-points): 3.1 min on 16 vCPUs (AMD EPYC)."]}}